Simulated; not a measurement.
{"formula": "VMnCoGa", "space_group": "P-43m", "property": "magnetic ground state among collinear orders", "method": {"name": "r²SCAN", "program": "dft", "known_error": "On metals of V to Ni other than oxides and halides in our tests, it told rightly whether a magnet has a net moment or is an antiferromagnet in 82 of 96, made strong magnets' net moments 14% too large on average, and gave moments to 13 of 22 that have no magnetic order. Its competing phases and elements may have used any of our builds. Put on one zero, their energies agreed within 0.13 meV per atom in nine of ten, but about one magnetic run in fifty ended in another state."}, "notes": ["The moments are spins alone, and a site's is that within a sphere whose radius is about 0.4 of its atom's shortest bond.", "A label such as Mn1 counts that element's sites, in the structure's order.", "Moments that are too large can reverse the polarisation's sign, as they do in iron.", "r²SCAN puts the magnetic metals Cr, Fe and Co too low in energy beside many of their compounds, so one that has been made can seem unstable, most of all where that element is among its competing phases.", "In our tests r²SCAN made most magnetic metals' net moments too large, a few by over half. A weak moment can be several times too large, and even a large one may not be real."], "caution": "Some of these results are doubtful; see the notes after them.", "values": {"magnetic_order": "ferrimagnetic", "kind_of_order_is_decided_in_this_method": true, "net_moment_μB_per_formula_unit": 0.05, "magnetisation_T": 0.012, "site_moments_μB": {"V": -1.16, "Mn1": 2.65, "Mn2": 2.38, "Co1": -1.27, "Co2": -1.17}, "spin_polarisation_at_fermi_level_percent": -70, "list_of_orders": [{"order": "the ground state's order (spins opposed in none of the Co1–V pairs at 2.50 Å, none of the Co2–V pairs at 2.51 Å, all of the Mn2–V pairs at 2.52 Å and none of the Mn1–Mn2 pairs at 2.91 Å)", "energy_meV_per_magnetic_atom": 0}, {"order": "spins opposed in none of the Co1–V pairs at 2.50 Å, 1/3 of the Co2–V pairs at 2.51 Å, all of the Mn2–V pairs at 2.52 Å and none of the Mn1–Mn2 pairs at 2.91 Å", "energy_meV_per_magnetic_atom": 14.3}, {"order": "spins opposed in none of the Co1–V pairs at 2.50 Å, 2/3 of the Co2–V pairs at 2.51 Å, all of the Mn2–V pairs at 2.52 Å and none of the Mn1–Mn2 pairs at 2.91 Å", "energy_meV_per_magnetic_atom": 38}, {"order": "spins opposed in all of the Co1–V pairs at 2.50 Å, all of the Co2–V pairs at 2.51 Å, all of the Mn2–V pairs at 2.52 Å and none of the Mn1–Mn2 pairs at 2.91 Å", "energy_meV_per_magnetic_atom": 73}]}, "measured": ["Measured on MnCoVGa (alloy, Fm-3m): saturation moment per atom 0.0925 μB (5 K, magnetization)."], "structure": {"cell": {"a": 5.814}, "sites": [["V", "4e", 0.2514, 0.2514, 0.2514], ["Mn", "1a", 0, 0, 0], ["Mn", "3d", 0.5, 0, 0], ["Co", "1b", 0.5, 0.5, 0.5], ["Co", "3c", 0, 0.5, 0.5], ["Ga", "4e", 0.7429, 0.7429, 0.7429]], "relaxed_in": "r²SCAN", "starting_structure": "a calculated one from the Materials Project"}, "ground_state": {"method": "r²SCAN", "program": "dft", "energy_above_hull_meV_per_atom": 53}, "notes_on_the_results": {"notes": ["By their coarse meshes of k-points, the list's energies can be several meV off.", "The polarisation is averaged over about 0.1 eV, and is negative since it favours the minority spin.", "Spins are parallel out to 2.50 Å, and opposed in all of the Mn2–V pairs at 2.52 Å and in all of the Mn1–V pairs at 2.53 Å.", "This is the lowest state found from 55 collinear starts. The list's distances and energies, per V or Mn or Co atom, are from rougher runs with fewer k-points, on the structure relaxed from parallel spins. Some spins of a parallel start turned over by themselves, so there is no relaxed parallel state to compare with. The list leaves out further states, from +46 up."]}}